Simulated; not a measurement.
{"formula": "Ag4Hg3Sn2Se9", "space_group": "P1", "property": "band gap", "method": {"name": "HSE06, without phonons or spin–orbit coupling, but for the values that name the coupling", "program": "dft", "known_error": "In our tests on 80 compounds of Cu or Ag, HSE06 missed the measured gap by 0.35 eV on average, and was usually too narrow."}, "notes": ["The change that spin–orbit coupling makes to the gap is from HSE06 made self-consistent with it."], "caution": "The crystal's structure or ground state is in some doubt; see the notes after the results.", "values": {"band_gap_eV": 1.0, "gap_type": "direct", "valence_top_at": "Γ", "conduction_bottom_at": "Γ", "least_direct_gap_eV": 1.0, "band_gap_with_spin_orbit_eV": 0.95, "least_direct_gap_with_spin_orbit_eV": 0.95}, "structure": {"cell": {"a": 7.378, "b": 7.234, "c": 10.409, "alpha": 93.43, "beta": 89.21, "gamma": 119.06}, "sites": [["Ag", "1a", 0, 0, 0], ["Ag", "1a", 0.0659, 0.6698, 0.2767], ["Ag", "1a", 0.0318, 0.348, 0.6717], ["Ag", "1a", 0.3008, 0.6136, -0.1065], ["Hg", "1a", 0.3139, 0.4265, 0.3386], ["Hg", "1a", 0.8131, 0.8084, 0.5416], ["Hg", "1a", 0.6887, 0.0466, 0.2542], ["Sn", "1a", 0.3714, 1.0151, 0.6146], ["Sn", "1a", 0.6569, 0.3387, -0.0367], ["Se", "1a", -0.0422, 0.3379, 0.4113], ["Se", "1a", 0.0542, 0.0065, 0.729], ["Se", "1a", 0.4078, 0.6944, 0.658], ["Se", "1a", 0.3436, 1.0438, 0.3731], ["Se", "1a", 0.3401, 0.3562, 0.0456], ["Se", "1a", 0.6812, 0.366, 0.7123], ["Se", "1a", 0.6359, -0.0166, 0.0061], ["Se", "1a", 0.6955, 0.6849, 0.3146], ["Se", "1a", 1.0104, 0.649, 0.0267]], "relaxed_in": "r²SCAN+rVV10", "starting_structure": "a calculated one from the Materials Project"}, "ground_state": {"method": "r²SCAN+rVV10", "program": "dft", "energy_above_hull_meV_per_atom": 28, "band_gap_eV": 0.52, "band_gap_with_spin_orbit_eV": 0.49, "magnetic_order": "none"}, "notes_on_the_results": {"notes": ["The remaining notes are on the crystal's structure and ground state.", "The crystal's relaxation moved far from the starting structure."]}, "run_times": {"this_property": ["HSE06 single point with band energies (18 atoms, 32 k-points, bands at 4 k-points): 59 s on 32 vCPUs (AMD EPYC).", "HSE06 single point with band energies (18 atoms, 12 k-points, bands at 1 k-point): 37 s on 16 vCPUs (AMD EPYC).", "HSE06 single point (18 atoms, 32 k-points): 3.3 min on 32 vCPUs (AMD EPYC).", "HSE06+SOC single point with band energies (18 atoms, 12 k-points, bands at 1 k-point): 10 min on 8 vCPUs (AMD EPYC).", "Together these used 3.8 vCPU-hours."]}}